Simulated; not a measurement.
{"formula": "CdZnSeS", "space_group": "P3m1", "property": "orbital make-up of the electronic states", "method": {"name": "r²SCAN, with Löwdin's projections of the states", "program": "our DFT code", "known_error": "In our tests on 61 crystals, our DFT code and VASP agreed within 0.05 eV on a centre and 1 point on a share nine times in ten, but another choice of orbitals often changes a share by 10 to 60% of itself, and typically moves a centre by 0.1 eV, or by 0.3 for an early metal's d and 0.7 for a metal's p."}, "notes": ["Our DFT code projects the states on free atoms' orbitals, made orthogonal by Löwdin's method, and our own script averages over energy, so counts and shares are approximate.", "A shell's centre is the mean energy of the middle 80% of its filled states, over all its element's atoms, and its marks are the means around their 10% and 90% points. Its count includes its share of the bonds, so a formally empty shell has one too.", "In our tests against measurement (in arXiv:1505.05245 and arXiv:2007.11150), r²SCAN put the d states of Zn and Cd 1.6 to 3.2 eV too high.", "Energies are from the valence-band top, and states are counted down to −17 eV. A shell may have gaps between its marks, so its centre is a mean and needn't be a level. Weight in a distant band can pull a mark far out, and the centre too.", "The shares of the highest filled and the lowest empty state are means over any states that are degenerate with them. Those within 0.3 eV can differ, since a flatter band nearby can outweigh that state.", "These states are calculated without spin–orbit coupling, which would split Se 4p.", "The remaining notes are on the crystal's structure and ground state.", "The gap in r²SCAN is typically 20 to 30% too narrow, by our tests."], "caution": "Some of these results are doubtful; see the notes after them.", "structure": {"cell": {"a": 4.074, "c": 6.691}, "sites": [["Cd", "1a", 0, 0, 0], ["Zn", "1b", "1/3", "2/3", 0.4852], ["Se", "1a", 0, 0, 0.6043], ["S", "1b", "1/3", "2/3", 0.1374]], "relaxed_in": "r²SCAN", "starting_structure": "a calculated one from the Open Quantum Materials Database"}, "values": {"filled_shells": {"Cd 4d": {"electrons_per_atom": 10.0, "centre_eV": -7.8, "lower_mark_eV": -8.0, "upper_mark_eV": -7.3}, "Zn 3d": {"electrons_per_atom": 10.0, "centre_eV": -6.18, "lower_mark_eV": -6.4, "upper_mark_eV": -5.8}, "Se 4p": {"electrons_per_atom": 5.2, "centre_eV": -2.17, "lower_mark_eV": -5.0, "upper_mark_eV": -0.7}, "S 3p": {"electrons_per_atom": 5.2, "centre_eV": -2.31, "lower_mark_eV": -5.3, "upper_mark_eV": -0.8}}, "shares_within_0.3_eV_of_the_valence_band_top_percent": {"Se 4p": 54, "S 3p": 37, "Zn 3d": 4, "Cd 4d": 3, "the rest": 2}, "shares_within_0.3_eV_of_the_conduction_band_bottom_percent": {"Se 4p": 4, "S 3p": 3, "the rest": 92}, "shares_of_the_highest_filled_state_percent": {"Se 4p": 56, "S 3p": 36, "Zn 3d": 4, "Cd 4d": 3, "the rest": 1}, "shares_of_the_lowest_empty_state_percent": {"the rest": 100}}, "ground_state": {"method": "r²SCAN", "program": "our DFT code", "energy_above_hull_meV_per_atom": 41, "magnetic_order": "none"}, "notes_on_the_results": {"notes": ["At the conduction-band bottom the band is so light that few k-points lie near it, so the shares within 0.3 eV of it may be off by 10 points.", "The rest of the states lies in shells that aren't named, such as most elements' outer s, or in no orbital, as between the atoms. At the conduction-band bottom it is so large that the named shells are a poor description. Most metals' empty p shells aren't projected on, so their neighbours' counts and shares take in part of that weight."]}, "run_times": {"this_property": ["Our DFT code, r²SCAN single point with density of states (4 atoms, 196 k-points, 2,304-point k-mesh for the density of states): 18 s on 4 vCPUs (AMD EPYC)."]}}